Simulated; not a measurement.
{"formula": "Sb2SiTe4", "space_group": "R-3m", "property": "refractive index and optical absorption", "method": {"name": "r²SCAN with spin–orbit coupling, by independent particles, without excitons, local fields or phonons", "program": "dft"}, "notes": ["Optical spectrum by independent particles, in the DFT code with r²SCAN and spin–orbit coupling, on the structure that r²SCAN+rVV10 relaxed, without excitons, local fields or phonons. Each transition is smeared by 0.1 eV, which limits how well an onset is placed.", "The remaining notes are on the crystal's structure and ground state.", "Without spin–orbit coupling, a narrow gap in r²SCAN+rVV10 of a compound of Sb, Te, Hg or Tl can be too wide as well as too narrow.", "With spin–orbit coupling a gap in r²SCAN+rVV10 is usually too narrow, so it needn't be nearer the real one than the gap without."], "caution": "Some of these results are doubtful; see the notes after them.", "values": {"refractive_index_at_589_nm": null, "onset_of_direct_absorption_at_1_per_μm_eV": null}, "structure": {"cell": {"a": 4.22, "c": 41.272}, "sites": [["Sb", "6c", 0, 0, 0.4215], ["Si", "3a", 0, 0, 0], ["Te", "6c", 0, 0, 0.13], ["Te", "6c", 0, 0, 0.2947]], "relaxed_in": "r²SCAN+rVV10", "starting_structure": "a calculated one from the Alexandria database"}, "ground_state": {"method": "r²SCAN+rVV10", "program": "dft", "energy_above_hull_meV_per_atom": 110, "magnetic_order": "none"}, "notes_on_the_results": {"notes": ["Since the spectrum couldn't be moved to HSE06's gap, none of the figures in these notes is given as a value.", "The coupling has inverted r²SCAN's bands, as their symmetry shows, so the gap has closed and opened again. A shift would move such a gap the wrong way. So the spectrum isn't moved to HSE06's gap. r²SCAN's least direct gap is 0.03 eV with the coupling and 0.21 without, and its band gap 0.02 and 0.21.", "Averaged over polarisations, absorption reaches 1 per μm (10⁴ cm⁻¹) at 0.10 eV, which is 0.07 eV above the band gap of 0.02 eV, and 10 per μm at 0.62 eV. At 589 nm (2.10 eV) it is 106 per μm.", "Some polarisation reaches 1 per μm at 0.07 eV, and at 0.50 eV all of them do, a spread of 0.43 eV. By axis, it is first reached at 0.07 eV across c and 0.50 eV along c.", "Up to 7 eV, the mean ε₂ has a peak of 79 at 1.3 eV.", "With the ions held, the mean permittivity is 87.23 in the static limit, for a long-wave index of 9.34 and a birefringence of 3.064. At 589 nm the mean refractive index is 3.86 (3.78 across c and 4.00 along c), with a birefringence of 0.217. That photon's energy lies above the direct gap, so the index there is the real part of a complex one, and can change fast with the wavelength. The mean index doesn't rise from 656 nm to 486, where it is 4.15 and 2.93, so it has no Abbe number.", "Sunlight (AM1.5G) offers 69.0 mA/cm² above the band gap of 0.02 eV, of which a film 500 nm thick on a mirror, with no reflection at its front, absorbs 68.8. With only the radiative loss of a perfect absorber with that gap, the film's efficiency would be 0.1%.", "Without the coupling, by the same functional and shift, absorption would reach 1 per μm at 0.35 eV, which is 0.14 eV above its band gap of 0.21 eV; the spread between polarisations would be 0.18 eV; at 589 nm the absorption would be 98 per μm and the index 4.30; the film's efficiency would be 1.8%.", "Local fields would lower the index and the absorption most for light polarised perpendicular to its layers. With the coupling the unshifted direct gap is under 0.15 eV. In this sum one k-point at so narrow a gap stands for its whole cell of the mesh, or is missed, so the absorption near the edge and the permittivity can be out several times over."], "on_the_method": {"known_error": "Our tests don't cover a spectrum that fails its checks."}}, "run_times": {"this_property": ["r²SCAN single point, 2 runs (7 atoms): 5 s (64 k-points) and 7 s (196 k-points) on 4 vCPUs (AMD EPYC).", "r²SCAN single point with band energies, 4 runs (7 atoms, 121 k-points): from 9 s (bands at 29 k-points) to 26 s (bands at 90 k-points) on 4 vCPUs, summing to 54 s.", "HSE06 single point with band energies, 2 runs (7 atoms, 100 k-points): 32 s (bands at 7 k-points) and 32 s (bands at 3 k-points) on 16 vCPUs (AMD EPYC).", "r²SCAN+SOC single point with band energies (7 atoms, 100 k-points, with a search for the band edges over many further k-points): 21 s on 16 vCPUs (AMD EPYC).", "r²SCAN+SOC ground state and band symmetries (7 atoms, 6×6×6 k-mesh): 29 s on 16 vCPUs (AMD EPYC).", "r²SCAN+SOC single point with independent-particle optics (7 atoms, 256 k-points, 6,912-point k-mesh for the optics, 76 empty bands): 32 min on 16 vCPUs (AMD EPYC).", "r²SCAN single point with independent-particle optics (7 atoms, 256 k-points, 6,912-point k-mesh for the optics, 38 empty bands): 1.8 min on 16 vCPUs (AMD EPYC).", "r²SCAN single point with independent-particle optics (7 atoms, 169 k-points, 38 empty bands): 11 min on 4 vCPUs (Intel Xeon).", "Together these used 10 vCPU-hours."]}}